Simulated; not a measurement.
{"series": "Guests put into the same voids of amorphous Pd₈₀Si₂₀, in which only the guest changes", "guest": "La", "host": "amorphous Pd₈₀Si₂₀", "what": "One extra La atom, put in turn into each cell's roomiest void and the roomiest that lies 4.5 Å or more from that, and the lowest way that was found out of the place in which it comes to rest. That can be the site of a host atom, which it has pushed away. These are single hops, often uphill or with neighbours moving too, and not a path across the film.", "method": "Plane-wave PAW DFT in our DFT code, in neutral cells at the host's own lattice, with a Gaussian smearing of 0.1 eV and no vibrational terms. r²SCAN relaxed the atoms to about 0.025 eV/Å, and ran climbing-image elastic bands to 0.06, at the one k-point (¼, ¼, ¼) and without the program's default test that a top has only one unstable direction. Its energies are single points with a search for lower electronic states, on a shifted 2×2×2 mesh, with a smooth cutoff centred on 510 eV, and are extrapolated to no smearing. PBEsol and RPBE have the same structures, scaled to the host's volume in that functional, with no relaxation or search of their own, so a very low barrier can come out negative. They start from r²SCAN's state, or for a foreign guest from V to Ni afresh, with a moment on it.", "search": "The learned potential PET-MAD-S 1.6 let the guest fall, up to six times, to any lower state that it found within 2 Å or behind a barrier under 0.3 eV. It then pulled it in up to 16 directions until it rested in a well 2 Å or more away, and relaxed up to six of those paths. r²SCAN ran up to four of the lowest. From r²SCAN's start, another learned potential then made bands to up to 32 points around the guest, and r²SCAN ran up to three of the lowest. Where r²SCAN met a lower start, both searches proposed again from there, for up to six rounds in all. r²SCAN's lowest band from the last start that moves the guest 1.8 Å or more is given, with any that ends in a well preferred.", "definitions": "The solution energy is the cell's with the guest, less the host's and that of an atom of the guest's element. Where the host relaxed to a lower state once the guest was taken out, that state is the reference (host_settled_by_eV). The barrier is the path's top over its start, and the top over the element is the sum of those two. Any settling of the glass along the path counts in its top and end. An element's reference is its crystal, relaxed in each functional: double hexagonal close-packed La. A rate is (kT/h) exp(−barrier/kT), with that prefactor assumed, for a guest that is already at the start. It ignores the hop back, and so is no rate of diffusion. Neighbours lie within 0.45 Å of the sum of the two covalent radii. Charges and volumes are Bader's, and are null where the program warned of unstable basins at or beside the guest, and for Be, whose charges proved erratic. Moments are Hirshfeld's, and in a host that is otherwise no magnet a small one on the cell alone may be an artefact. atoms_near lists those within 3.6 Å of the guest, by their x, y and z from it in Å. band is at the one k-point, and gives each image's distance of the guest from its start in Å, and its energy in eV. Of the other bands, an unfinished one was usually stopped as too high, so its top is no saddle, and one to no well ends under 0.05 eV below its top. band's_warnings are the program's own codes. estimated_change_at_a_relaxed_volume_eV comes from the pressures and the bulk modulus, and isn't included in any value.", "lab_check": "This missed its check. In 16 scored cases in Pd–Cu–Si and Fe–Ni–B glasses, the main method's mean barrier was on average 58% from the measured activation energy of diffusion (as tabulated by Faupel et al., Rev. Mod. Phys., 2003), and too low in all, where our mark was 25%. So these single hops' barriers and rates shouldn't be taken for those of long-range diffusion. Changes between guests in one glass were off by a mean of 0.84 eV, or 95% of their measured size, and 29 of the 45 over 0.3 eV had the right sign. No solution energy was checked.", "known_errors": "Sites differ, so in nitrides and carbides a case's mean solution energy has a standard error of about 0.24 eV (34% of its typical size), and its mean barrier one of 0.23 eV (18%). In other hosts those are 0.16 eV (26%) and 0.18 eV (16%). A missed path leaves a barrier too high, and a missed site leaves a solution energy too high and usually its barrier too low. A settling of the glass that no run exposed counts as binding, and leaves a solution energy too low. The later rounds of the search lowered the first round's top by over 0.1 eV in 161 of 791 voids. In 5% of hops the motion across the top is chiefly the host's, so the barrier of the guest's own step may differ. In 15 cases, a search twice as hard from another seed moved 90 solution energies by a mean of 0.24 eV (31% of their mean size): 22 down and 14 up by over 0.1 eV, and at worst by 2.0. It moved 88 barriers by a mean of 0.29 eV (22% of their mean size): 22 down and 24 up by over 0.1 eV, and at worst by 2.5. It moved those 15 cases' mean barriers by a mean of 0.16 eV (12% of their mean size). Going from the one k-point to the mesh moved 1309 barriers of voids and vacancies by a mean of 0.05 eV (5% of their mean size), and a 3×3×3 mesh then moved 16 voids' barriers by a mean of 0.02 eV (1% of their mean size). VASP's r²SCAN, on the same structures, differed from 23 barriers by a mean of 0.005 eV (0.5% of their mean size). The test of a top's order left 13 voids' barriers unchanged, 12 of them in metallic glasses. Three more, in trial cells of nitrides, gave no comparison, as the repeat found a lower start. No larger cell was tried.", "the_host": {"cells": "3 periodic cells with no surface, chosen from four or five for a low energy and no strong Bragg peak, though so small a cell can be partly ordered or demixed. Learned potentials quenched them from the melt (NEP89, under 1 GPa, at about 2 and 8 K/ps). The learned PET-MAD-S 1.6 annealed each briefly and kept whichever of 490 or more local disturbances, swaps of unlike atoms among them, lowered it, and r²SCAN relaxed it to about zero stress. Such a glass can still settle further, and a deposited film can be more porous, less pure or crystalline.", "atoms_in_a_cell": {"Pd": 80, "Si": 20}, "in_r²SCAN_without_spin": {"density_g_cm3": 10.2, "one_cell's_rough_bulk_modulus_GPa": 170, "states_at_the_Fermi_level_per_eV_and_atom": 0.42, "mean_Bader_charges_e": {"Pd": -0.27, "Si": 1.08}}}, "over_the_voids": {"solution_energy_eV": {"count": 6, "mean": {"r²SCAN": -1.89, "PBEsol": -1.8, "RPBE": -1.87}, "r²SCAN's_range": [-2.36, -1.07], "r²SCAN's_standard_error": 0.19, "methods'_agreement_beyond_0.05_eV": {"on_each_member's_sign": {"agree": 6, "disagree": 0}, "on_each_pair's_order": {"agree": 11, "disagree": 3, "too_close_to_tell": 1}}}, "barrier_eV": {"count": 6, "mean": {"r²SCAN": 0.98, "PBEsol": 1.06, "RPBE": 0.91}, "r²SCAN's_range": [1.39], "r²SCAN's_standard_error": 0.13, "methods'_agreement_beyond_0.05_eV": {"on_each_member's_sign": {"agree": 6, "disagree": 0}, "on_each_pair's_order": {"agree": 11, "disagree": 2, "too_close_to_tell": 2}}}, "top_over_the_element_eV": {"count": 6, "mean": {"r²SCAN": -0.91, "PBEsol": -0.73, "RPBE": -0.95}, "r²SCAN's_range": [-1.69, -0.45], "r²SCAN's_standard_error": 0.2, "methods'_agreement_beyond_0.05_eV": {"on_each_member's_sign": {"agree": 6, "disagree": 0}, "on_each_pair's_order": {"agree": 14, "disagree": 0, "too_close_to_tell": 1}}}}, "voids": [{"cell": 1, "took_the_site_of_a_host_atom": "Pd", "solution_energy_eV": {"r²SCAN": -1.71, "PBEsol": -1.67, "RPBE": -1.73}, "barrier_eV": {"r²SCAN": 1.26, "PBEsol": 1.35, "RPBE": 1.19}, "top_over_the_element_eV": {"r²SCAN": -0.45, "PBEsol": -0.31, "RPBE": -0.54}, "end_over_start_eV": {"r²SCAN": 1.09, "PBEsol": 1.02, "RPBE": 1.06}, "log10_of_the_hop's_rate_per_s": {"100 °C": {"r²SCAN": -4.2, "PBEsol": -5.4, "RPBE": -3.2, "spread": 2.2}, "400 °C": {"r²SCAN": 3.7, "PBEsol": 3.0, "RPBE": 4.2, "spread": 1.2}}, "in_r²SCAN": {"start's_distance_from_the_void_Å": 2.4, "at_the_start": {"neighbours": {"Pd": {"count": 14, "shortest_Å": 2.73, "mean_Å": 3.19}, "Si": {"count": 1, "shortest_Å": 3.22, "mean_Å": 3.22}}, "charge_e": 1.51, "volume_Å³": 18.6, "moment_μB": 0.0, "atoms_near": "Pd -0.18 0.22 -2.72; Pd 0.83 -1.63 2.05; Pd 1.83 1.44 1.65; Pd -1.01 0.56 2.66; Pd -2.87 0.34 0.44; Pd -1.77 -1.95 -1.38; Pd 2.92 -0.81 0.30; Pd -0.83 2.62 -1.34; Pd 1.98 -1.44 -2.05; Si 1.40 2.11 -1.98; Pd -1.98 -2.00 1.61; Pd -0.51 3.06 1.51"}, "host_atoms_displaced_over_1_Å_at_the_start": {"Pd": 4, "Si": 2}, "rise_in_the_cell's_pressure_on_insertion_GPa": 3.85, "estimated_change_at_a_relaxed_volume_eV": {"solution_energy": -0.41, "barrier": -0.11}, "at_the_top": {"neighbours": {"Pd": {"count": 13, "shortest_Å": 2.71, "mean_Å": 3.12}, "Si": {"count": 1, "shortest_Å": 3.58, "mean_Å": 3.58}}, "charge_e": 1.54, "volume_Å³": 19.0, "moment_μB": 0.0, "atoms_near": "Pd -1.82 2.00 0.12; Pd 1.15 -2.54 -0.55; Pd -0.62 -1.85 2.14; Pd 2.01 -1.27 1.69; Pd 1.49 0.76 -2.45; Pd -2.12 -1.06 -1.85; Pd 2.80 1.11 0.77; Pd 0.79 0.94 2.87; Pd 0.71 2.92 1.02; Pd -3.05 -0.45 0.79; Pd -1.01 1.78 -2.68; Pd 0.30 -1.66 -3.09; Si -1.07 -3.09 -1.46"}, "moving_most_across_the_top": "Pd, 2.9 Å from the guest", "at_the_end": {"neighbours": {"Pd": {"count": 14, "shortest_Å": 2.73, "mean_Å": 3.17}, "Si": {"count": 1, "shortest_Å": 3.61, "mean_Å": 3.61}}, "charge_e": 1.56, "volume_Å³": 18.9, "moment_μB": 0.0}, "jump_Å": 2.06, "neighbours_left_behind": 5, "other_atoms_that_moved_over_1_Å": ["Si 2.3", "Pd 2.0", "Pd 1.5", "Pd 1.5", "Pd 1.5", "Pd 1.5", "Si 1.4", "Si 1.3", "Pd 1.3", "Pd 1.3", "Pd 1.1"], "band": [[0.0, 0.0], [0.3, 0.08], [0.4, 0.37], [0.6, 0.5], [0.8, 0.61], [1.1, 0.8], [1.2, 1.08], [1.5, 1.2], [1.8, 1.32], [2.0, 1.18], [2.1, 1.07]], "other_bands'_tops_eV": ["1.36", "1.48 (unfinished)", "1.53 (unfinished)"], "moved_with_spin": false, "rise_in_the_cell's_pressure_from_start_to_top_GPa": 0.48}}, {"cell": 1, "solution_energy_eV": {"r²SCAN": -1.07, "PBEsol": -0.92, "RPBE": -1.1}, "end_over_start_eV": {"PBEsol": -0.89, "RPBE": -0.73}, "log10_of_the_hop's_rate_per_s": {"100 °C": {"r²SCAN": 4.6, "PBEsol": 3.3, "RPBE": 5.1, "spread": 1.8}, "400 °C": {"r²SCAN": 8.6, "PBEsol": 7.8, "RPBE": 8.8, "spread": 1.0}}, "in_r²SCAN": {"start's_distance_from_the_void_Å": 0.9, "at_the_start": {"neighbours": {"Pd": {"count": 12, "shortest_Å": 2.7, "mean_Å": 3.05}, "Si": {"count": 2, "shortest_Å": 3.27, "mean_Å": 3.32}}, "charge_e": 1.45, "volume_Å³": 17.8, "moment_μB": 0.0, "atoms_near": "Pd -2.13 -1.36 -0.96; Pd 2.75 0.04 -0.21; Pd 1.15 -0.82 -2.39; Pd 1.04 -2.36 1.09; Pd -1.48 1.08 -2.16; Pd 1.21 1.55 2.11; Pd -1.46 2.49 0.51; Pd -1.16 -0.79 2.61; Pd 1.52 2.67 -0.54; Si 1.30 -0.74 2.90; Si -2.68 0.87 1.84; Pd 0.03 -3.28 -1.48"}, "host_atoms_displaced_over_1_Å_at_the_start": {"Pd": 3, "Si": 1}, "rise_in_the_cell's_pressure_on_insertion_GPa": 4.05, "estimated_change_at_a_relaxed_volume_eV": {"solution_energy": -0.45, "barrier": -0.12}, "at_the_top": {"neighbours": {"Pd": {"count": 13, "shortest_Å": 2.67, "mean_Å": 3.14}, "Si": {"count": 2, "shortest_Å": 3.17, "mean_Å": 3.21}}, "charge_e": 1.48, "volume_Å³": 18.3, "moment_μB": 0.0, "atoms_near": "Pd 0.64 1.00 -2.40; Pd 0.54 -2.49 0.84; Pd 2.53 1.05 -0.44; Pd -2.69 -0.30 -0.92; Pd 0.16 2.22 1.80; Pd 2.26 -1.72 -1.00; Pd -1.55 0.11 2.65; Pd -0.51 -2.50 -1.78; Si -2.64 1.38 1.08; Pd -2.22 -2.15 0.97; Si 1.04 0.47 3.04; Pd -1.87 1.97 -2.13; Pd 0.81 3.31 -0.65"}, "moving_most_across_the_top": "Si, 3.2 Å from the guest", "at_the_end": {"neighbours": {"Pd": {"count": 15, "shortest_Å": 2.73, "mean_Å": 3.19}, "Si": {"count": 2, "shortest_Å": 3.3, "mean_Å": 3.32}}, "charge_e": 1.57, "volume_Å³": 18.6, "moment_μB": 0.0}, "jump_Å": 2.7, "neighbours_left_behind": 6, "other_atoms_that_moved_over_1_Å": ["Pd 3.0", "Pd 2.8", "Pd 1.9", "Pd 1.8", "Si 1.3", "Si 1.3", "Pd 1.3", "Pd 1.2", "Pd 1.1"], "band": [[0.0, 0.0], [0.3, 0.19], [0.6, 0.32], [1.1, 0.62], [1.4, 0.49], [1.7, 0.24], [1.9, -0.04], [2.2, -0.39], [2.4, -0.3], [2.6, -0.5], [2.7, -0.62]], "other_bands'_tops_eV": ["0.63", "1.13"], "moved_with_spin": false, "rise_in_the_cell's_pressure_from_start_to_top_GPa": 0.51}}, {"cell": 2, "solution_energy_eV": {"r²SCAN": -1.8, "PBEsol": -1.64, "RPBE": -1.77}, "barrier_eV": {"r²SCAN": 1.03, "PBEsol": 1.07, "RPBE": 0.93}, "top_over_the_element_eV": {"r²SCAN": -0.76, "PBEsol": -0.57, "RPBE": -0.84}, "end_over_start_eV": {"r²SCAN": -0.16, "PBEsol": -0.03, "RPBE": -0.19}, "log10_of_the_hop's_rate_per_s": {"100 °C": {"r²SCAN": -1.1, "PBEsol": -1.6, "RPBE": 0.3, "spread": 1.9}, "400 °C": {"r²SCAN": 5.4, "PBEsol": 5.1, "RPBE": 6.2, "spread": 1.1}}, "in_r²SCAN": {"start's_distance_from_the_void_Å": 2.3, "at_the_start": {"neighbours": {"Pd": {"count": 14, "shortest_Å": 2.71, "mean_Å": 3.14}, "Si": {"count": 4, "shortest_Å": 3.27, "mean_Å": 3.34}}, "charge_e": 1.54, "volume_Å³": 17.9, "moment_μB": 0.0, "atoms_near": "Pd -0.30 2.20 1.56; Pd 0.61 -1.60 -2.25; Pd -2.05 -1.96 -0.07; Pd -0.31 -0.29 2.81; Pd 0.69 2.69 -0.98; Pd 2.96 0.18 0.64; Pd -0.78 0.92 -2.78; Pd 2.31 0.57 -2.09; Pd -2.61 0.75 1.65; Si 2.53 -2.07 -0.22; Si -0.60 -2.60 1.92; Pd -3.08 0.33 -1.23; Pd 1.80 -1.89 2.08; Pd 0.60 -3.32 0.00; Si -1.80 -1.41 -2.49; Si 2.04 2.53 1.12; Pd -2.14 2.74 -0.56"}, "host_atoms_displaced_over_1_Å_at_the_start": {"Pd": 28, "Si": 7}, "rise_in_the_cell's_pressure_on_insertion_GPa": 4.0, "estimated_change_at_a_relaxed_volume_eV": {"solution_energy": -0.44, "barrier": -0.12}, "at_the_top": {"neighbours": {"Pd": {"count": 14, "shortest_Å": 2.79, "mean_Å": 3.21}, "Si": {"count": 3, "shortest_Å": 3.23, "mean_Å": 3.27}}, "charge_e": 1.56, "volume_Å³": 18.8, "moment_μB": 0.0, "atoms_near": "Pd -1.17 2.26 1.15; Pd 1.35 0.66 -2.46; Pd -0.45 2.51 -1.37; Pd -1.39 -0.19 2.57; Pd -0.58 -1.40 -2.54; Pd -0.10 -2.96 -0.26; Pd -2.62 -1.45 -0.36; Pd 2.63 -0.34 1.59; Pd 0.60 -2.03 2.38; Si 1.19 2.76 1.18; Si 2.10 -2.39 0.58; Si -1.57 -2.48 1.62; Pd 0.91 1.29 3.00; Pd 2.83 -1.45 -1.45"}, "moving_most_across_the_top": "Pd, 3.1 Å from the guest", "at_the_end": {"neighbours": {"Pd": {"count": 14, "shortest_Å": 2.93, "mean_Å": 3.13}, "Si": {"count": 2, "shortest_Å": 3.28, "mean_Å": 3.37}}, "charge_e": 1.58, "volume_Å³": 18.7, "moment_μB": 0.0}, "jump_Å": 2.31, "neighbours_left_behind": 6, "other_atoms_that_moved_over_1_Å": ["Pd 2.8", "Si 2.5", "Pd 2.4", "Pd 2.4", "Pd 2.3", "Pd 2.1", "Pd 2.0", "Si 1.9", "Si 1.7", "Pd 1.4", "Si 1.2"], "band": [[0.0, 0.0], [0.2, 0.29], [0.6, 0.84], [1.1, 1.1], [1.6, 0.8], [1.9, 0.49], [2.0, 0.29], [2.1, 0.47], [2.1, -0.02], [2.2, -0.28], [2.3, -0.47]], "moved_with_spin": false, "rise_in_the_cell's_pressure_from_start_to_top_GPa": 0.5}}, {"cell": 2, "took_the_site_of_a_host_atom": "Pd", "doubts": ["Some of these results are doubtful; see the notes after them."], "solution_energy_eV": {"r²SCAN": -2.36, "PBEsol": -1.95, "RPBE": -2.38}, "barrier_eV": {"r²SCAN": 0.67, "PBEsol": 0.36, "RPBE": 0.73}, "top_over_the_element_eV": {"r²SCAN": -1.69, "PBEsol": -1.58, "RPBE": -1.65}, "end_over_start_eV": {"r²SCAN": -0.31, "PBEsol": -0.69, "RPBE": -0.15}, "log10_of_the_hop's_rate_per_s": {"100 °C": {"r²SCAN": 3.9, "PBEsol": 8.0, "RPBE": 3.0, "spread": 5.0}, "400 °C": {"r²SCAN": 8.1, "PBEsol": 10.4, "RPBE": 7.7, "spread": 2.7}}, "in_r²SCAN": {"start's_distance_from_the_void_Å": 1.8, "at_the_start": {"neighbours": {"Pd": {"count": 15, "shortest_Å": 2.81, "mean_Å": 3.22}, "Si": {"count": 1, "shortest_Å": 3.62, "mean_Å": 3.62}}, "charge_e": 1.58, "volume_Å³": 19.3, "moment_μB": 0.0, "atoms_near": "Pd -0.10 2.74 0.58; Pd 1.75 -2.22 -0.06; Pd 2.70 0.44 -1.11; Pd -2.22 -1.95 0.66; Pd -2.26 1.77 -0.97; Pd 2.33 -0.35 1.92; Pd -2.42 0.73 1.75; Pd -0.59 0.44 -2.99; Pd 0.22 -2.46 2.16; Pd 0.89 2.49 -2.07; Pd -2.71 -0.91 -1.79; Pd -0.49 -3.27 -1.07; Pd 1.51 -1.59 -2.70"}, "host_atoms_displaced_over_1_Å_at_the_start": {"Pd": 12, "Si": 3}, "rise_in_the_cell's_pressure_on_insertion_GPa": 4.69, "estimated_change_at_a_relaxed_volume_eV": {"solution_energy": -0.6, "barrier": 0.2}, "at_the_top": {"neighbours": {"Pd": {"count": 12, "shortest_Å": 2.68, "mean_Å": 3.02}, "Si": {"count": 3, "shortest_Å": 3.26, "mean_Å": 3.41}}, "charge_e": 1.52, "volume_Å³": 18.1, "moment_μB": 0.0, "atoms_near": "Pd -1.81 -1.94 -0.42; Pd 0.86 -2.18 -1.54; Pd 2.85 -0.27 -0.53; Pd 1.85 -0.86 2.07; Pd 1.64 2.51 0.22; Pd -2.87 0.95 0.07; Pd -0.98 2.38 1.64; Pd 1.21 1.44 -2.43; Pd -1.79 0.44 -2.48; Pd -0.84 2.77 -1.12; Si 1.43 1.58 2.46; Pd -1.14 -2.16 2.16; Pd -0.35 0.13 3.31; Si 0.28 -0.47 -3.42; Si -2.58 0.61 2.31"}, "moving_most_across_the_top": "Si, 4.7 Å from the guest", "at_the_end": {"neighbours": {"Pd": {"count": 14, "shortest_Å": 2.76, "mean_Å": 3.19}, "Si": {"count": 3, "shortest_Å": 3.4, "mean_Å": 3.46}}, "charge_e": 1.57, "volume_Å³": 18.8, "moment_μB": 0.0}, "jump_Å": 2.3, "neighbours_left_behind": 6, "other_atoms_that_moved_over_1_Å": ["Si 3.0", "Si 2.6", "Pd 2.3", "Pd 1.9", "Si 1.6", "Pd 1.5", "Pd 1.4", "Pd 1.4", "Pd 1.3", "Pd 1.2", "Si 1.2", "Pd 1.0"], "band": [[0.0, 0.0], [0.0, 0.05], [0.7, 0.38], [1.0, 0.33], [1.1, 0.42], [1.3, 0.48], [1.6, 0.48], [1.7, 0.47], [1.9, 0.7], [2.2, 0.19], [2.3, -0.18]], "other_bands'_tops_eV": ["1.41", "1.15 (unfinished)", "2.46 (unfinished)"], "moved_with_spin": false, "rise_in_the_cell's_pressure_from_start_to_top_GPa": -0.85}, "notes_on_the_results": {"doubts": ["The motion across the top is chiefly that of other atoms, so the barrier of the hopping atom's own step may differ."]}}, {"cell": 3, "took_the_site_of_a_host_atom": "Pd", "solution_energy_eV": {"r²SCAN": -2.22, "PBEsol": -2.22, "RPBE": -2.14}, "barrier_eV": {"r²SCAN": 1.39, "PBEsol": 1.54, "RPBE": 1.22}, "top_over_the_element_eV": {"r²SCAN": -0.83, "PBEsol": -0.68, "RPBE": -0.92}, "end_over_start_eV": {"r²SCAN": 1.31, "PBEsol": 1.49, "RPBE": 1.16}, "log10_of_the_hop's_rate_per_s": {"100 °C": {"r²SCAN": -5.8, "PBEsol": -7.9, "RPBE": -3.5, "spread": 4.4}, "400 °C": {"r²SCAN": 2.8, "PBEsol": 1.6, "RPBE": 4.0, "spread": 2.4}}, "in_r²SCAN": {"start's_distance_from_the_void_Å": 1.9, "at_the_start": {"neighbours": {"Pd": {"count": 14, "shortest_Å": 2.76, "mean_Å": 3.18}, "Si": {"count": 3, "shortest_Å": 3.11, "mean_Å": 3.34}}, "charge_e": 1.55, "volume_Å³": 18.6, "moment_μB": 0.0, "atoms_near": "Pd -1.62 2.23 -0.08; Pd 1.49 2.45 0.25; Pd 1.28 -2.61 -0.33; Pd -1.70 -0.81 -2.25; Pd -0.82 1.51 2.41; Pd 2.99 0.08 0.24; Pd -0.76 -2.51 1.54; Pd 1.64 -1.03 2.40; Si -2.50 -1.84 0.08; Pd 2.05 1.04 -2.16; Pd -2.65 -0.49 2.07; Pd 0.86 -1.57 -2.90; Si 2.77 -1.28 -1.61; Si 0.14 0.68 -3.39; Pd -3.44 0.24 -0.48"}, "host_atoms_displaced_over_1_Å_at_the_start": {"Pd": 5, "Si": 2}, "rise_in_the_cell's_pressure_on_insertion_GPa": 3.53, "estimated_change_at_a_relaxed_volume_eV": {"solution_energy": -0.36, "barrier": -0.25}, "at_the_top": {"neighbours": {"Pd": {"count": 13, "shortest_Å": 2.78, "mean_Å": 3.22}, "Si": {"count": 3, "shortest_Å": 3.23, "mean_Å": 3.35}}, "charge_e": 1.59, "volume_Å³": 19.6, "moment_μB": 0.0, "atoms_near": "Pd -1.11 -1.65 -1.95; Pd 1.14 0.00 2.58; Pd 2.22 1.67 0.62; Pd -0.78 1.68 2.31; Pd -1.22 0.93 -2.57; Pd -2.97 -0.65 -0.13; Pd 2.60 0.23 -1.75; Pd -1.77 -1.21 2.31; Si 0.77 -0.20 -3.13; Si -1.79 -2.68 0.39; Pd 0.35 3.08 -1.06; Pd 3.20 -0.85 0.75; Si 0.62 3.27 1.29"}, "moving_most_across_the_top": "the guest", "at_the_end": {"neighbours": {"Pd": {"count": 14, "shortest_Å": 2.81, "mean_Å": 3.24}, "Si": {"count": 3, "shortest_Å": 3.27, "mean_Å": 3.38}}, "charge_e": 1.62, "volume_Å³": 19.7, "moment_μB": 0.0}, "jump_Å": 1.96, "neighbours_left_behind": 7, "other_atoms_that_moved_over_1_Å": ["Pd 2.3", "Pd 1.5"], "band": [[0.0, 0.0], [0.0, 0.06], [0.1, 0.14], [0.2, 0.34], [0.3, 0.79], [0.5, 1.16], [0.7, 1.32], [1.1, 1.36], [1.5, 1.34], [1.8, 1.32], [2.0, 1.29]], "other_bands'_tops_eV": ["1.40", "1.53", "1.67", "2.51 (unfinished)"], "moved_with_spin": false, "rise_in_the_cell's_pressure_from_start_to_top_GPa": 1.09}}, {"cell": 3, "solution_energy_eV": {"r²SCAN": -2.2, "PBEsol": -2.38, "RPBE": -2.08}, "barrier_eV": {"r²SCAN": 0.92, "PBEsol": 1.34, "RPBE": 0.83}, "top_over_the_element_eV": {"r²SCAN": -1.28, "PBEsol": -1.04, "RPBE": -1.24}, "end_over_start_eV": {"r²SCAN": 0.56, "PBEsol": 0.84, "RPBE": 0.5}, "log10_of_the_hop's_rate_per_s": {"100 °C": {"r²SCAN": 0.5, "PBEsol": -5.2, "RPBE": 1.7, "spread": 6.9}, "400 °C": {"r²SCAN": 6.3, "PBEsol": 3.1, "RPBE": 6.9, "spread": 3.8}}, "in_r²SCAN": {"start's_distance_from_the_void_Å": 1.6, "at_the_start": {"neighbours": {"Pd": {"count": 15, "shortest_Å": 2.73, "mean_Å": 3.15}, "Si": {"count": 1, "shortest_Å": 3.5, "mean_Å": 3.5}}, "charge_e": 1.54, "volume_Å³": 18.6, "moment_μB": 0.0, "atoms_near": "Pd 0.08 2.19 -1.64; Pd 0.15 -0.80 2.70; Pd -0.65 -2.74 0.87; Pd -2.70 -1.16 -0.20; Pd 2.43 0.40 -1.67; Pd 1.54 -2.35 -1.02; Pd 0.62 2.88 0.93; Pd 2.63 1.03 1.35; Pd 0.11 -0.07 -3.16; Pd -2.30 0.72 -2.21; Pd -2.40 -0.11 2.27; Pd -1.96 2.67 0.09; Pd -1.05 -2.31 -2.20; Pd 2.20 -2.04 1.59; Si 0.87 1.63 2.97"}, "host_atoms_displaced_over_1_Å_at_the_start": {"Pd": 19, "Si": 4}, "rise_in_the_cell's_pressure_on_insertion_GPa": 3.07, "estimated_change_at_a_relaxed_volume_eV": {"solution_energy": -0.27, "barrier": -0.26}, "at_the_top": {"neighbours": {"Pd": {"count": 14, "shortest_Å": 2.56, "mean_Å": 3.13}}, "charge_e": 1.47, "volume_Å³": 18.4, "moment_μB": 0.0, "atoms_near": "Pd 0.16 2.32 -1.08; Pd -2.53 -1.06 0.58; Pd 1.94 -2.01 -0.19; Pd 2.58 1.08 -0.32; Pd 0.46 0.45 2.74; Pd -2.31 0.99 -1.57; Pd -0.49 -1.97 2.16; Pd -1.22 -2.16 -1.79; Pd 2.06 -0.56 -2.53; Pd -0.49 -0.03 -3.36; Pd -1.70 2.97 0.80; Pd -2.15 0.40 2.81; Pd 0.95 3.12 1.48"}, "moving_most_across_the_top": "Pd, 3.0 Å from the guest", "at_the_end": {"neighbours": {"Pd": {"count": 14, "shortest_Å": 2.67, "mean_Å": 3.12}, "Si": {"count": 3, "shortest_Å": 3.33, "mean_Å": 3.4}}, "charge_e": 1.52, "volume_Å³": 17.9, "moment_μB": 0.0}, "jump_Å": 2.43, "neighbours_left_behind": 7, "other_atoms_that_moved_over_1_Å": ["Pd 2.2", "Pd 2.0", "Pd 1.9", "Si 1.6", "Pd 1.5", "Pd 1.3", "Pd 1.3", "Pd 1.1", "Pd 1.1", "Si 1.0", "Pd 1.0"], "band": [[0.0, 0.0], [0.1, 0.16], [0.2, 0.41], [0.6, 0.83], [0.8, 1.0], [1.1, 0.83], [1.1, 0.82], [1.3, 0.72], [1.7, 0.55], [2.1, 0.58], [2.4, 0.43]], "moved_with_spin": false, "rise_in_the_cell's_pressure_from_start_to_top_GPa": 1.26}}], "run_times": ["a search for paths on the learned potential PET-MAD-S 1.6 (101 atoms): 7,645 s on 16 vCPUs (AMD EPYC).", "r²SCAN relaxations and elastic bands in our DFT code, for a guest in a void, 10 runs (101 atoms): 28 to 131 s each on one H100.", "searches for saddles and their ends with a learned potential, and not DFT, 6 runs (101 atoms): 3 to 131 s each on one shared H100.", "a search for paths on the learned potential PET-MAD-S 1.6, 2 runs (101 atoms): 2,189 to 2,309 s each on 4 vCPUs (AMD EPYC).", "searches for lower electronic states, and single points in r²SCAN, PBEsol and RPBE, in our DFT code, 7 runs (100 to 101 atoms): 33 to 128 s each on one H100.", "r²SCAN relaxation of an element's crystal in our DFT code (4 atoms): 338 s on 8 vCPUs (AMD EPYC).", "PBEsol relaxation of an element's crystal in our DFT code (4 atoms): 19 s on 8 vCPUs (AMD EPYC).", "RPBE relaxation of an element's crystal in our DFT code (4 atoms): 20 s on 8 vCPUs (AMD EPYC).", "searches for lower electronic states, and single points in r²SCAN, PBEsol and RPBE, in our DFT code, 2 runs (100 atoms): 31 to 34 s each on one H200."]}